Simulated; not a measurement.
{"formula": "Zn3WN4", "space_group": "I-42m", "property": "elastic stiffness", "method": {"name": "r²SCAN, from the stresses under strains of about 1% with the atoms relaxed, at 0 K", "program": "dft", "known_error": "In our tests of r²SCAN on semiconductors and insulators without moments, the bulk modulus was typically 6% from the measured one (167 crystals), and the shear modulus 4%, mostly too high (57)."}, "notes": ["The constants are the independent ones, in Voigt's notation, with x along a and y in the plane of a and b.", "The first three moduli are a polycrystal's, as Hill's means of Reuss's and Voigt's bounds, and they give the sound speeds and the Debye temperature. The hydrostatic bulk modulus is a single crystal's, in the limit of zero pressure. The minimum conductivity is Cahill's estimate of what vibrations alone would carry in the same solid fully disordered, at high temperature, and isn't the crystal's.", "An elastically stable crystal can still have unstable vibrations.", "The values leave out spin–orbit coupling.", "The remaining notes are on the crystal's structure and ground state.", "The gap in r²SCAN is typically 20 to 30% too narrow, by our tests."], "caution": "The crystal's structure or ground state is in some doubt; see the notes after the results.", "values": {"bulk_modulus_GPa": 163, "shear_modulus_GPa": 68.1, "young_modulus_GPa": 179, "poisson_ratio": 0.32, "elastically_stable": true, "elastic_constants_GPa": {"C11": 225, "C12": 130, "C13": 133, "C33": 221, "C44": 87.9, "C66": 90.8}, "density_g_per_cm3": 7.46, "hydrostatic_bulk_modulus_GPa": 163, "bulk_modulus_bounds_GPa": [163, 163], "shear_modulus_bounds_GPa": [64.6, 71.7], "universal_anisotropy_index": 0.55, "bulk_over_shear_modulus": 2.39, "young_moduli_along_x_y_z_GPa": [128, 128, 121], "linear_compressibilities_along_x_y_z_per_TPa": [2.04, 2.04, 2.07], "longitudinal_sound_speed_km_per_s": 5.83, "transverse_sound_speed_km_per_s": 3.02, "mean_sound_speed_km_per_s": 3.38, "debye_temperature_K": 438, "minimum_lattice_thermal_conductivity_W_per_m_K": 1.3}, "structure": {"cell": {"a": 4.615, "c": 9.114}, "sites": [["Zn", "2a", 0, 0, 0], ["Zn", "4d", 0, 0.5, 0.25], ["W", "2b", 0, 0, 0.5], ["N", "8i", 0.2341, 0.2341, 0.3813]], "relaxed_in": "r²SCAN", "starting_structure": "a calculated one from the Alexandria database"}, "ground_state": {"method": "r²SCAN", "program": "dft", "energy_above_hull_meV_per_atom": 11, "magnetic_order": "none"}, "notes_on_the_results": {"notes": ["The remaining notes are on the crystal's structure and ground state.", "The crystal lies 11 meV per atom above another structure of this formula, one from the Materials Project in space group Pmn2_1."]}, "run_times": {"this_property": ["r²SCAN relaxation in a fixed cell for the elastic constants, 2 runs (8 atoms, 200 k-points, 5 steps): 8 to 9 s each on 16 vCPUs (AMD EPYC).", "r²SCAN relaxation in a fixed cell for the elastic constants, 2 runs (8 atoms, 200 k-points, 5 steps): 19 to 22 s each on 4 vCPUs (AMD EPYC).", "Together these used 7.3 vCPU-minutes."]}}